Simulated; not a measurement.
{"step": "SiH3N(CH3)2* → SiH2N(CH3)2* + H*", "covered_by": "CH3*, 12 in the cell, or 8.8 a nm²", "face": "C54-TiSi₂(111)", "about": "Part of a network of reactions for the thermal atomic layer deposition of TiSi2 on itself. The slab was cut from the crystal at rev-vdW-DF2's lattice (a = 4.805, b = 8.267, c = 8.541 Å), and is 6.9 Å thick, with its lowest 42% of atoms held and Si outermost. In rev-vdW-DF2 it had the lowest surface energy of 26 endings of 9 low-index faces that aren't polar, each in its smallest cell, at chemical potentials midway between those of the film's equilibria with its two neighbouring solids. In rev-vdW-DF2's tests of this slab with Cl, CO and an adatom, a finer k-mesh than the energies' moved an energy of adsorption by up to 0.01 eV (1.1%), a wider cell (where the site was the same) by 0.006 eV (0.5%), and more held layers by 0.04 eV (3.5%), where the percentages are of those energies' mean size. The film is taken to be this form of the crystal, though it may grow in another, or be amorphous.", "method": "Plane-wave PAW DFT in our DFT code. rev-vdW-DF2 made the structures and vibrations, from starts that learned potentials proposed, and r²SCAN+rVV10, optB88-vdW and RPBE are single points on those structures. optB88-vdW is close kin to rev-vdW-DF2, so their agreement shows little. RPBE has no dispersion, so it binds large fragments too weakly, to the slab and to each other. A star marks what is adsorbed. Energies are electronic, with no zero-point energy unless they say so. PET-MAD ran with D3 dispersion. The slab is Ti24Si48, with its lowest 30 atoms held, in a cell of 1.36 nm² by 25 Å, with a dipole correction. Its k-mesh is 2×2 shifted for structures and 3×3 for energies, which are extrapolated from a Gaussian smearing of 0.2 eV. Each energy had a search for lower electronic states. rev-vdW-DF2's also tested for a magnet, and the other methods have spin only where it found one. In a bond or a structure the slab's atoms are marked (s) and the layer's (l), and z is from the slab's highest atom under the layer alone. Atoms count as bonded within 1.22 times the sum of their covalent radii plus 0.1 Å, and hollows of different stacking aren't told apart. Wavenumbers are with the slab held still, so by the reduced mass the stretch of a bond to one of its atoms is too low, by up to about half where that atom is much the lighter. The layer is held still too, so the stretch of a heavy atom's bond to one of its light atoms can be several times too low. The layer's copies are spectators, and whatever the equation names is added to them. Every structure has that same count, which stay whole on the slab but are arranged anew, and its energy is taken against the layer alone, as its own search arranged it, which needn't be the lowest way. What is added can squeeze the spectators into the rest of a small cell, which can cost more than on a wide face at this coverage. Only a metal atom that is added, bare or in a complex, may bond to spectators, and not if one of its ligands is their like. Any other bond to one counts as another species, and so as another step. Whether such a layer would form, or last at a process's temperature, isn't tested here. Each reactant and product is at its lowest found, in a cell of its own with the whole layer. But SiH3N(CH3)2* was sought by landing the free molecule, so a lower form may lie behind a barrier. A path may pass through such a form, and the values still count from the given one.", "the_layer_alone_in_rev-vdW-DF2": {"copies_by_their_bonds": {"C to 1 Si": 8, "C to 1 Si and 1 Ti; H to 1 Ti": 4}, "it_rebuilds_the_face": "It moves atoms of the slab by up to about 1.4 Å."}, "search": "The learned potential PET-MAD began 18 scans and 40 guesses with the bonds half made, tried tops in 64 further arrangements of the spectators, and refined the lowest. Another search began from a low pose of SiH3N(CH3)2* that DFT had relaxed. DFT tried only the lowest few paths, and a lower one may exist. Moves between sites, of the spectators too, are taken to be faster than the step.", "known_errors": ["Against 15 barriers of small molecules on Ru, Rh, Ir and NiAl, derived from measurements (three are those of functionals that match molecular beams, one of them RPBE), the mean absolute error was 0.41 eV (46% of the mean size) in rev-vdW-DF2, 0.50 (55%) in r²SCAN+rVV10, 0.35 (39%) in optB88-vdW and 0.16 (18%) in RPBE. On average rev-vdW-DF2 put the 7 from the gas 0.56 eV (77%) too low, the 5 splittings on the surface 0.29 eV (31%) too low and the 3 recombinations 0.28 eV (22%) too high. In rev-vdW-DF2, 29 differences between them of over 0.2 eV (0.87 on average) were 58% off, and 86% had the right sign. So rev-vdW-DF2 missed our pass mark (0.2 eV and 25%, with differences under 50% off and 85% right in sign). RPBE met it. Trends between faces are barely tested. No measured case had a halogen, a precursor or a large ligand, or was on Mo or a silicide.", "That check is of clean faces. Among spectators only two values were checked, water's binding among O on Ru and CO's barrier to burning among O on Rh (with 0.44 of a layer, against the measured 0.5), and the mean absolute error was 0.18 eV (20% of the mean size) in rev-vdW-DF2, 0.33 (37%) in r²SCAN+rVV10, 0.18 (21%) in optB88-vdW and 0.27 (30%) in RPBE. These are too few for a pass.", "A lower arrangement may exist. A fragment that is no step's reactant has seldom had such a start.", "Of 161 random states and tops on covered faces, a search twice as long from another seed found one lower by over 0.1 eV for 29 (18%), by 1.12 eV at most, and only a higher one for 25. It found one for 1 of the 2 that had none.", "In 14 random cases with no spin in the narrower cells, VASP's r²SCAN+rVV10 gave the saddles' heights over their two ends within 0.008 eV of this program's on average (1.0% of their mean size), and 0.04 eV at worst."], "outcome": "The top is a saddle that was converged on DFT's forces, with a negative curvature along its mode. DFT relaxations from its two sides gave the structures before and after it. Those could stop at 0.05 eV/Å, so either may be a shelf and no true minimum.", "top_above_the_reactants_eV": {"covered": {"rev-vdW-DF2": 1.07, "r²SCAN+rVV10": 0.99, "optB88-vdW": 1.3, "RPBE": 2.04, "range": "1.05 eV, 78% of their mean size (0.31 eV without RPBE)"}, "clean": {"rev-vdW-DF2": 0.02, "r²SCAN+rVV10": 0.01, "optB88-vdW": 0.03, "RPBE": 0.01}}, "top_above_the_free_molecule_eV": {"covered": {"rev-vdW-DF2": 0.72, "r²SCAN+rVV10": 0.64, "optB88-vdW": 0.81, "RPBE": 2.27, "range": "1.63 eV, 147% of their mean size (0.17 eV without RPBE)", "signs": "agree"}, "clean": {"rev-vdW-DF2": -1.01, "r²SCAN+rVV10": -1.1, "optB88-vdW": -0.92, "RPBE": 0.0}}, "rise_of_the_top_from_the_clean_face_eV": {"rev-vdW-DF2": 1.73, "r²SCAN+rVV10": 1.74, "optB88-vdW": 1.74, "RPBE": 2.27, "range": "0.54 eV, 29% of their mean size (0.01 eV without RPBE)", "signs": "agree"}, "rates": {"about": "By transition-state theory, at kT/h over the highest in free energy of the top and the two sides, with no tunnelling, diffusion or count of equivalent paths. Where two fragments meet, a constant is per site, and is to be multiplied by both coverages. The adsorbate's atoms vibrate harmonically on a rigid slab, with imaginary modes and those under 50 cm⁻¹ raised to that, which understates the entropy of what is loosely bound. They leave out the layer's own vibrations and the entropy of its arrangements. The products apart have no energy here, so no rise to them is counted.", "°C": [200, 300, 400], "forward": {"rev-vdW-DF2_zero_point_change_to_the_top_eV": -0.04, "rev-vdW-DF2_prefactor_over_the_top_at_300_°C_per_s": "9.4e+10", "log10_rate_constant_per_s": {"rev-vdW-DF2": [0.0, 1.9, 3.3], "r²SCAN+rVV10": [0.9, 2.6, 3.9], "optB88-vdW": [-2.4, -0.1, 1.6], "RPBE": [-10.3, -6.6, -4.0], "range": [11.2, 9.2, 7.9], "range_without_RPBE": [3.3, 2.7, 2.3]}}, "from_the_gas": {"about": "Of an ideal gas that is trapped at every collision, and then either leaves or takes this step, on 15 sites a nm². It assumes a free way to where the path begins, which may be a ready hole in the layer, so the real chance may be orders of magnitude lower.", "collisions_per_site_and_s_at_10_Pa": [9300.0, 8500.0, 7800.0], "log10_chance_per_collision_if_the_way_in_is_free": {"rev-vdW-DF2": [-13.3, -11.8, -10.8], "r²SCAN+rVV10": [-12.4, -11.1, -10.1], "optB88-vdW": [-14.2, -12.6, -11.4], "RPBE": [-29.7, -25.4, -22.3], "range": [17.3, 14.3, 12.2], "range_without_RPBE": [1.8, 1.5, 1.3]}}}, "in_rev-vdW-DF2": {"apart": {"SiH3N(CH3)2*": "it lies clear of the slab"}, "along_the_path": {"before": {"eV_against_the_top_on_the_structures_mesh": -0.38, "parting_Si10–H13_Å": 1.55, "bonded": "H to 1 Ti"}, "top": {"eV_against_the_top_on_the_structures_mesh": 0.0, "parting_Si10–H13_Å": 2.04, "bonded": "Si to 1 Si and 1 Ti; H to 1 Si and 1 Ti"}, "after": {"eV_against_the_top_on_the_structures_mesh": -0.2, "parting_Si10–H13_Å": 3.11, "bonded": "Si to 1 Si and 1 Ti; H to 1 Si and 1 Ti"}}, "at_the_top": {"bonds_to_the_slab_Å": {"Si10–Si(s)": [2.86], "Si10–Ti(s)": [2.94], "H13–Si(s)": [1.81], "H13–Ti(s)": [1.83]}, "own_bonds_Å": {"C1–N5": 1.45, "N5–C6": 1.45, "N5–Si10": 1.76, "Si10–H11": 1.5, "Si10–H12": 1.48}, "bader_charge_e": -0.46, "bader_charges_e": {"C1": 0.36, "N5": -1.4, "C6": 0.35, "Si10": 2.06}, "work_function_eV": {"the_layer_alone": 3.79, "with_it": 3.7}, "wavenumbers_cm-1": "410i 68 84 117 138 152 187 241 252 295 328 389 554 614 775 803 820 861 977 1047 1080 1115 1178 1256 1390 1413 1421 1432 1446 1466 1500 2102 2199 2831 2863 2891 2908 3025 3036", "to_the_nearest_spectators_Å": ["H8–H(l) 1.85", "H11–H(l) 2.05", "H11–H(l) 2.28"], "structure_Å": "C1 0.00 0.00 3.53; H2 0.43 0.08 4.55; H3 -0.05 -1.07 3.28; H4 -1.04 0.40 3.58; N5 0.84 0.72 2.60; C6 1.21 2.02 3.12; H7 1.89 1.91 3.99; H8 1.74 2.61 2.36; H9 0.33 2.60 3.45; Si10 1.22 0.15 0.97; H11 1.30 -1.32 1.26; H12 2.60 0.67 0.81; H13 -0.58 -0.15 0.06; Ti(s) -0.12 0.40 -1.63; Si(s) 1.96 -1.02 -1.53; Si(s) -1.51 -1.57 -0.56; H(l) 3.19 2.66 1.21; H(l) -0.48 -2.29 1.60; H(l) 1.31 -3.21 -0.02"}}, "notes": ["SiH3N(CH3)2* is bound differently on the clean face (N to 1 Si; Si to 1 Si and 1 Ti; H to 1 Ti), so the two faces' values are of unlike states.", "The two faces' tops are bound in unlike ways, so their difference includes a change of path.", "In RPBE the reactant lies above the free molecule at this structure, so barriers and rates from that state mean little there."], "doubts": ["Some of these results are doubtful; see the notes after them."], "notes_on_the_results": {"doubts": ["SiH3N(CH3)2*, with the layer, moves an atom of the slab by about 1.57 Å, so it doesn't simply lie on the face as that was cut.", "In rev-vdW-DF2 2 of 5 starts of SiH3N(CH3)2* didn't stay as they were. The lowest of those moved an atom of the surface by 2.5 Å, 0.33 eV below the given state, which may be short-lived.", "On PET-MAD 23 of 112 starts of SiH3N(CH3)2* broke up, so it may split where it reaches the slab, as most of those starts put it in a ready hole in the layer. Its state is only the lowest that stayed whole.", "In rev-vdW-DF2 1 of 5 starts of SiH3N(CH3)2* on the clean face didn't stay as they were. The lowest of those became SiH2N(CH3)2* + H*, 0.27 eV above the given state, which may be short-lived.", "The top, with the layer, moves an atom of the slab by about 1.44 Å, so it doesn't simply lie on the face as that was cut."]}, "run_times": ["a search for a fragment's layers with the learned potential PET-MAD (168 atoms): 6,295 s on 16 vCPUs (AMD EPYC).", "anneals by molecular dynamics, and relaxations with a learned potential, and not DFT (120 atoms): 109 s on one shared H100.", "relaxations with a learned potential, and not DFT (120 atoms): 1 s on one shared H100.", "rev-vdW-DF2 relaxation of a slab in our DFT code, 5 runs (120 atoms): 94 to 316 s each on 16 vCPUs (AMD EPYC, Intel Xeon).", "rev-vdW-DF2 single point on a slab in our DFT code, with a search for lower electronic states, 4 runs (120 to 133 atoms): 26 to 712 s each on 16 vCPUs (AMD EPYC, Intel Xeon).", "a search for a fragment's poses with the learned potential PET-MAD (85 atoms): 1,448 s on 16 vCPUs (AMD EPYC).", "a search for a step's saddles with the learned potential PET-MAD, 3 runs (85 to 133 atoms): 669 to 2,957 s each on 16 vCPUs (AMD EPYC).", "a search for a fragment's poses among spectators with the learned potential PET-MAD (133 atoms): 2,736 s on 16 vCPUs (AMD EPYC).", "rev-vdW-DF2 search for a saddle and its ends in our DFT code, with the learned potential PET-MAD choosing the steps, 2 runs (133 atoms): 646 to 2,055 s each on 16 vCPUs (AMD EPYC, Intel Xeon).", "r²SCAN+rVV10 single point on a slab in our DFT code, with a search for lower electronic states, 2 runs (120 to 133 atoms): 132 to 305 s each on 16 vCPUs (AMD EPYC, Intel Xeon).", "optB88-vdW single point on a slab in our DFT code, with a search for lower electronic states, 2 runs (120 to 133 atoms): 38 to 82 s each on 16 vCPUs (AMD EPYC, Intel Xeon).", "RPBE single point on a slab in our DFT code, with a search for lower electronic states, 2 runs (120 to 133 atoms): 50 to 66 s each on 16 vCPUs (Intel Xeon).", "rev-vdW-DF2 force constants of an adsorbate by finite differences in our DFT code, 3 runs (133 atoms): 269 to 414 s each on 16 vCPUs (AMD EPYC)."]}